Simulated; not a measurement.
{"formula": "BaCuAs2", "space_group": "Fmm2", "property": "Bader charges", "method": {"name": "r²SCAN, with Bader's analysis of the density", "program": "our DFT code", "known_error": "In our tests on over 100 crystals, our DFT code's and VASP's mean charges of an element differed by 0.01 e in the median, and by about 0.3 e at most, in perchlorates, where our DFT code's match a calculation with all the electrons."}, "notes": ["Sites are numbered by element in the order of the structure's list, and are given only where an element's atoms differ by 0.05 e or more.", "A Bader charge is not an oxidation state: in a salt it's usually smaller, and in an alloy it also counts how the atoms share the space.", "Our own script averages the atoms' charges, and gives any maximum of the density on a bond between two like atoms of a non-metal or metalloid to those atoms.", "Electrons between the atoms, as in an electride, count as an atom's unless the density has a maximum there."], "structure": {"cell": {"a": 5.97, "b": 22.738, "c": 5.742}, "sites": [["Ba", "8c", 0, 0.1207, 0], ["Cu", "8b", 0.25, 0.25, 0.249], ["As", "8c", 0, 0.1928, 0.4988], ["As", "8d", 0.2041, 0, 0.2883]], "relaxed_in": "r²SCAN", "starting_structure": "a calculated one from the Alexandria database"}, "values": {"mean_charges_e": {"Ba": 1.31, "Cu": 0.18, "As": -0.74}, "charges_of_unlike_sites_e": {"As1": -0.94, "As2": -0.55}, "mean_basin_volumes_Å3": {"Ba": 27.0, "Cu": 13.8, "As": 28.3}}, "ground_state": {"method": "r²SCAN", "program": "our DFT code", "energy_above_hull_meV_per_atom": 62, "magnetic_order": "none"}, "notes_on_the_results": {"notes": ["The remaining notes are on the crystal's structure and ground state.", "Another structure of this formula, one from Alexandria in space group Cmcm, lies 41 meV per atom below the crystal."]}, "run_times": {"this_property": ["Our DFT code, r²SCAN single point with Bader charges (8 atoms, 576 k-points): 60 s on 4 vCPUs (AMD EPYC)."]}}